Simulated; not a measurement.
{"formula": "BaMnO3", "space_group": "P6_3/mmc", "property": "the electronic and static permittivities, Born charges and optical vibrations at Γ", "method": {"name": "the dielectric response, starting from the crystal as relaxed in revPBE+D3", "program": "our DFT code", "run_in": "revPBE+D3", "as_run": ["Our DFT code calculated the response to a field and the vibrations at Γ by perturbation theory in revPBE+D3, for the relaxed crystal, in its magnetic order and averaged over that order's domains."], "by_quantity": ["birefringence: revPBE+D3, of the electrons alone, at long wavelengths; in size", "refractive index: revPBE+D3, of the electrons alone, at long wavelengths"], "in_general": "Perturbation theory gives the electronic permittivity and, except in most magnets, the Born charges. Where it can't take the ground state's functional, another stands in. Harmonic vibrations give the ions' part. Against measurements, r²SCAN's electronic permittivity was typically 5% off (HSE06's 2%), at worst 31% high or 66% low, and the top frequency 3%. Across 120 crystals, r²SCAN's static permittivity was typically 4% off below 20, and 21% above. Our DFT code gives the electrons' response and force constants. A repeat uses VASP. Our own scripts take slopes where runs give only forces or Berry phases, impose symmetry and sum rules, find the modes, and apply Gonze and Lee's formulas."}, "notes": ["Our DFT code calculated the response to a field and the vibrations at Γ by perturbation theory in revPBE+D3, for the relaxed crystal, in its magnetic order and averaged over that order's domains."], "caution": "Some of these results are doubtful; see the notes after them.", "values": {"electronic_permittivity": 5.68, "static_permittivity": null, "refractive_index": 2.383, "birefringence": 0.777, "lowest_optical_vibration_at_Γ_in_cm⁻¹": 33, "highest_vibration_at_Γ_without_the_longitudinal_shift_in_cm⁻¹": 648, "highest_vibration_at_Γ_with_the_longitudinal_shift_in_cm⁻¹": 658}, "structure": {"cell": {"a": 5.714, "c": 4.804}, "sites": [["Ba", "2c", "1/3", "2/3", 0.25], ["Mn", "2a", 0, 0, 0], ["O", "6h", 0.8499, 0.6998, 0.25]], "relaxed_in": "revPBE+D3", "starting_structure": "a calculated one from the Materials Project"}, "notes_on_the_results": {"notes": ["Electronic permittivity ε∞, with the ions held: 4.39 in the plane of a and b and 8.25 along c, with a mean of 5.68. Well below the gap and above the vibrations, the mean gives a refractive index of 2.383, and the birefringence is 0.777, with the higher index for a field along c.", "Born charges in e, as means over directions: Ba +3.08 (principal values +2.70, +3.27 and +3.27), Mn +3.34 (principal values +1.90, +1.90 and +6.24), O −2.14 (principal values −2.98, −2.20 and −1.25).", "The static permittivity is too unsure to count as a result. It rests on a polar vibration so soft, at 33 cm⁻¹, that a small error in the forces would change it by more than a fifth. As calculated, the static permittivity would be 14.9 in the plane of a and b and 122 along c, with a mean of 50.5. The polar vibrations' mean frequency, weighted by what each adds and taken over inverse squares, is only roughly 37 cm⁻¹.", "Optical vibrations at Γ, without the longitudinal shift, run from 33 to 648 cm⁻¹, and number 27. The lowest one's kinetic energy is 43% Ba, 29% Mn and 28% O, and the highest one's 100% O. With the field that a long polar wave brings, the highest frequency in any direction is 658 cm⁻¹, and that vibration's kinetic energy is 67% O and 32% Mn."], "on_the_method": {"caveats": ["The static permittivity is too unsure to count as a result. It rests on a polar vibration so soft, at 33 cm⁻¹, that a small error in the forces would change it by more than a fifth."]}}, "run_times": {"this_calculation": ["Our DFT code, revPBE+D3 DFPT Γ-point phonons, permittivity and Born charges with their ground state (20 atoms, 60 k-points, 240-point k-mesh for the field's response in a reduced basis, spin-polarised): 11 min on 16 vCPUs (AMD EPYC)."]}}